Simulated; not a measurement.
{"formula": "Cs3AgCo2Cl8", "space_group": "P-3m1", "property": "effective masses", "method": {"name": "r²SCAN+U+rVV10 without spin–orbit coupling or phonons, as the bare bands' conductivity masses, averaged over each edge's carriers at 300 K", "program": "The DFT code and BoltzTraP2 26.3.1"}, "notes": ["A carrier's mass is the harmonic mean over directions.", "The distance to the next band is the least at one k-point, among the states within 0.1 eV of the edge.", "The masses are averaged over magnetic domains.", "The moments are held in their order, which a real crystal may have lost at 300 K. Another order, even of nearly the same energy, can halve or double a heavy mass.", "Values are capped at 50 mₑ. A heavier mass is only rough, and the interpolation's noise can make it far too light.", "These masses can depend strongly on the U, and with the same U two codes differed by a quarter in one of our tests. Real carriers in such a crystal may hop as small polarons, which are left out.", "The remaining notes are on the crystal's structure and ground state.", "In our tests on five chlorides and bromides, the gap in r²SCAN with a U was up to 1.5 eV too narrow.", "r²SCAN+U+rVV10 can choose the wrong magnetic order, or give one to a crystal that really has none."], "caution": "Some of these results are doubtful; see the notes after them.", "values": {"electron_mass_mₑ": 8.1, "electron_masses_by_direction_mₑ": {"in the ab plane": 7.0, "along c": 12}, "electron_density_of_states_mass_mₑ": 4.7, "effective_density_of_conduction_states_at_300_K_per_cm3": 2.5e+20, "distance_to_the_next_conduction_band_of_its_spin_eV": 0.09, "hole_mass_mₑ": 3.5, "hole_masses_by_direction_mₑ": {"in the ab plane": 2.4, "along c": "over 50"}, "hole_density_of_states_mass_mₑ": 5.4, "effective_density_of_valence_states_at_300_K_per_cm3": 3.2e+20, "distance_to_the_next_valence_band_of_its_spin_eV": 0.12}, "structure": {"cell": {"a": 7.184, "c": 9.451}, "sites": [["Cs", "1a", 0, 0, 0], ["Cs", "2d", "1/3", "2/3", 0.37], ["Ag", "1b", 0, 0, 0.5], ["Co", "2d", "1/3", "2/3", 0.7848], ["Cl", "2d", "1/3", "2/3", 1.0201], ["Cl", "6i", 0.1656, 0.8344, 0.6864]], "relaxed_in": "r²SCAN+U+rVV10 (U = 2.3 eV on Co)", "starting_structure": "a calculated one from the Alexandria database"}, "ground_state": {"method": "r²SCAN+U+rVV10", "program": "dft", "energy_above_hull_meV_per_atom": 27, "magnetic_order": "antiferromagnetic"}, "notes_on_the_results": {"notes": ["Holes: 2.37 mₑ in the ab plane and 210 along c, with a harmonic mean of 3.54. Their density-of-states mass, with all bands and valleys, is 5.40 mₑ. At the edge's own wavevector, the next band of its spin lies 0.22 eV lower. Among the states within 0.1 eV of the edge, that vertical distance falls to about 0.12 eV.", "The magnetic cell is twice as large as the crystal's primitive cell. That folds the bands, so the next band can be the same one, brought from another wavevector."], "on_the_method": {"known_error": "We have no test on magnets or on bands as narrow as its electrons' and holes', whose masses depend strongly on the functional and the U, and whose real carriers often hop as small polarons."}}, "run_times": {"this_property": ["r²SCAN+U+rVV10 single point with band energies, 8 runs (28 atoms, 72 k-points, spin-polarised): from 56 s (bands at 1 k-point) to 4.4 min (bands at 160 k-points) on 16 vCPUs (Intel Xeon), summing to 26 min.", "BoltzTraP2, band interpolation and Boltzmann transport (28 atoms, 22 bands, 423 irreducible k-points): 5 s on 4 vCPUs (AMD EPYC).", "Together these used 6.9 vCPU-hours."]}}